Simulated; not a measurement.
{"formula": "MnCrTi3(PO4)6", "space_group": "P1", "property": "magnetic ground state among collinear orders", "method": {"name": "r²SCAN+U (U = 1.7 eV on Mn, 1 eV on Cr and 1.4 eV on Ti)", "program": "dft", "known_error": "On oxides and halides with a U in our tests, it told rightly whether a magnet has a net moment or is an antiferromagnet in 158 of 184, missed measured ordered moments by 0.3 μB on average, and gave an order to 10 of 11 that really have none. Its competing phases and elements may have used one too. Put on one zero, their energies agreed within 0.13 meV per atom in nine of ten, but about one magnetic run in fifty ended in another state."}, "notes": ["The moments are spins alone, and a site's is that within a sphere whose radius is about 0.4 of its atom's shortest bond.", "A label such as O20 counts that element's sites, in the structure's order.", "In our tests on oxides, the gap in r²SCAN with a U missed measured ones by 0.5 eV on average, and was about as often too wide as too narrow.", "With a U, an order of the d orbitals can distort a crystal far more than it really does."], "caution": "Some of these results are doubtful; see the notes after them.", "values": {"magnetic_order": "ferromagnetic", "kind_of_order_is_decided_in_this_method": false, "net_moment_μB_per_formula_unit": 7.0, "magnetisation_T": 0.19, "site_moments_μB": {"Mn": 4.32, "Cr": 1.77, "O20": -0.03, "O24": -0.03}, "list_of_orders": [{"order": "parallel spins", "energy_meV_per_magnetic_atom": 0}, {"order": "spins opposed in none of the Cr–Mn pairs at 3.03 Å, none at 6.29 Å and half at 6.33 Å", "energy_meV_per_magnetic_atom": 0.3}, {"order": "spins opposed in none of the Cr–Mn pairs at 3.03 Å, all at 6.29 Å and none at 6.33 Å", "energy_meV_per_magnetic_atom": 1.7}, {"order": "spins opposed in none of the Cr–Mn pairs at 3.03 Å, none at 6.29 Å and all at 6.33 Å", "energy_meV_per_magnetic_atom": 1.8}, {"order": "spins opposed in all of the Cr–Mn pairs at 3.03 Å, none at 6.29 Å and none at 6.33 Å", "energy_meV_per_magnetic_atom": 4.9}, {"order": "Cr opposed to Mn (spins opposed in all of the Cr–Mn pairs at 3.03 Å, all at 6.29 Å and all at 6.33 Å)", "energy_meV_per_magnetic_atom": 8.7}]}, "structure": {"cell": {"a": 8.53, "b": 8.531, "c": 8.533, "alpha": 119.95, "beta": 119.75, "gamma": 90.11}, "sites": [["Mn", "1a", 0, 0, 0], ["Cr", "1a", 0.8544, 0.1483, 0.7139], ["Ti", "1a", 0.1438, 0.853, 0.2916], ["Ti", "1a", 0.3638, 0.6351, 0.7332], ["Ti", "1a", 0.6305, 0.3646, 0.268], ["P", "1a", 0.0267, 0.2459, 0.4914], ["P", "1a", 0.2434, 0.4548, 0.2144], ["P", "1a", 0.4588, 0.9712, 0.2146], ["P", "1a", 0.5425, 0.0317, 0.7881], ["P", "1a", 0.75, 0.5393, 0.784], ["P", "1a", 0.9661, 0.7567, 0.5133], ["O", "1a", 0.0033, 0.8191, 0.3908], ["O", "1a", 0.058, 0.0842, 0.326], ["O", "1a", 0.081, 0.2593, 0.0219], ["O", "1a", 0.1386, 0.719, 0.6495], ["O", "1a", 0.1792, 0.6158, 0.1932], ["O", "1a", 0.2091, 0.4195, 0.6659], ["O", "1a", 0.2617, 0.9391, 0.1808], ["O", "1a", 0.2863, 0.4893, 0.426], ["O", "1a", 0.3801, 0.9893, 0.5656], ["O", "1a", 0.4147, 0.4508, 0.2009], ["O", "1a", 0.4479, 0.7855, 0.0321], ["O", "1a", 0.4848, 0.1367, 0.1975], ["O", "1a", 0.514, 0.8621, 0.7974], ["O", "1a", 0.5518, 0.2167, 0.9673], ["O", "1a", 0.5798, 0.5462, 0.7995], ["O", "1a", 0.6195, 0.0121, 0.4346], ["O", "1a", 0.7056, 0.5034, 0.5718], ["O", "1a", 0.7381, 0.0652, 0.8185], ["O", "1a", 0.7846, 0.5834, 0.3391], ["O", "1a", 0.8175, 0.3818, 0.8131], ["O", "1a", 0.856, 0.2849, 0.3561], ["O", "1a", 0.9132, 0.7353, 0.9745], ["O", "1a", 0.9349, 0.92, 0.6782], ["O", "1a", 0.9963, 0.1873, 0.6216]], "relaxed_in": "r²SCAN+U (U = 1.7 eV on Mn, 1 eV on Cr and 1.4 eV on Ti)", "starting_structure": "a calculated one from the Materials Project"}, "ground_state": {"method": "r²SCAN+U", "program": "dft", "energy_above_hull_meV_per_atom": 22}, "notes_on_the_results": {"notes": ["By their coarse meshes of k-points, the list's energies can be several meV off.", "The crystal's relaxation began in space group R3 with 35 atoms in the primitive cell, and didn't keep that symmetry.", "The magnetic order is undecided, since the lowest states are too close to rank with confidence. One of them has opposed spins and no net moment, and the values are for another.", "This is the lowest state found from 17 collinear starts. The list's distances and energies, per Mn or Cr atom, are from rougher runs with fewer k-points, on the structure relaxed from parallel spins. With the full k-points, and relaxed only where that promised a gain, the best other state lies 0.3 meV per Mn or Cr atom higher. In the rougher runs, an opposed order at +3.2 meV per Mn or Cr atom has a gap in r²SCAN+U that is 0.08 eV wider than parallel spins'. The list leaves out further states, from +2.0 up.", "The electrons with a U may settle in several states, and this is the lowest that a search found in this cell. The orbitals with a U have less symmetry than the starting structure, and the atoms were free to follow."]}}